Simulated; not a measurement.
{"formula": "BaTi4O9", "space_group": "Pmmn", "property": "cell", "units": {"volume": "Å³ per atom", "a": "Å", "b": "Å", "c": "Å"}, "notes": ["A calculated cell leaves out zero-point and thermal expansion, unless its method names them.", "The starting structure is a calculated one from the Materials Project, with 28 atoms in the primitive cell.", "A method without structure_from relaxed the crystal itself. Its time sums all of its runs on this crystal, with any search of magnetic orders. A method with structure_from starts from that ground state, whose runs its time leaves out, and so does one with relaxed_again_from, which then relaxes the crystal by its own method. Runs on elements and free atoms, which many crystals share, are mostly left out too. Machines differ, so like runs' times can differ severalfold. K-points are counted before symmetry."], "calculated": {"the local density approximation": [{"method": "LDA", "program": "dft", "values": {"volume": 11.95, "a": 3.738, "b": 14.369, "c": 6.23}, "vCPU_hours": 0.12, "longest_run": "LDA relaxation (28 atoms, 24 k-points, 7 steps): 17 s on 4 vCPUs (AMD EPYC)"}], "GGAs": [{"method": "BLYP", "program": "dft", "values": {"volume": 13.14, "a": 3.827, "b": 14.847, "c": 6.475}, "vCPU_hours": 0.13, "longest_run": "BLYP relaxation (28 atoms, 24 k-points, 9 steps): 24 s on 4 vCPUs (AMD EPYC)"}, {"method": "PBE", "program": "dft", "values": {"volume": 12.76, "a": 3.806, "b": 14.686, "c": 6.392}, "vCPU_hours": 0.12, "longest_run": "PBE single point (28 atoms, 112 k-points): 22 s on 4 vCPUs (AMD EPYC)"}, {"method": "PBEsol", "program": "dft", "values": {"volume": 12.31, "a": 3.771, "b": 14.51, "c": 6.298}, "vCPU_hours": 0.15, "longest_run": "PBEsol relaxation (28 atoms, 24 k-points, 8 steps): 20 s on 4 vCPUs (AMD EPYC)"}, {"method": "revPBE", "program": "dft", "values": {"volume": 13.04, "a": 3.827, "b": 14.775, "c": 6.456}, "vCPU_hours": 0.17, "longest_run": "revPBE single point (28 atoms, 112 k-points): 25 s on 4 vCPUs (AMD EPYC)"}, {"method": "RPBE", "program": "dft", "values": {"volume": 13.14, "a": 3.834, "b": 14.804, "c": 6.485}, "vCPU_hours": 0.15, "longest_run": "RPBE relaxation (28 atoms, 24 k-points, 9 steps): 23 s on 4 vCPUs (AMD EPYC)"}], "GGAs with dispersion forces": [{"method": "PBE+D3", "program": "dft", "values": {"volume": 12.49, "a": 3.79, "b": 14.574, "c": 6.332}, "vCPU_hours": 0.13, "longest_run": "PBE+D3 single point (28 atoms, 112 k-points): 23 s on 4 vCPUs (AMD EPYC)"}, {"method": "revPBE+D3", "program": "dft", "values": {"volume": 12.5, "a": 3.796, "b": 14.569, "c": 6.326}, "vCPU_hours": 0.12, "longest_run": "revPBE+D3 single point (28 atoms, 112 k-points): 21 s on 4 vCPUs (AMD EPYC)"}], "meta-GGAs": [{"method": "r²SCAN", "program": "dft", "values": {"volume": 12.46, "a": 3.786, "b": 14.571, "c": 6.323}, "vCPU_hours": 0.19, "longest_run": "r²SCAN single point (28 atoms, 24 k-points, spin-polarised): 18 s on 4 vCPUs (AMD EPYC)"}, {"method": "r²SCAN+D3", "program": "dft", "values": {"volume": 12.34, "a": 3.778, "b": 14.518, "c": 6.3}, "vCPU_hours": 0.22, "longest_run": "r²SCAN+D3 single point (28 atoms, 24 k-points, spin-polarised): 18 s on 4 vCPUs (AMD EPYC)"}, {"method": "r²SCAN+D4", "program": "dft", "values": {"volume": 12.37, "a": 3.778, "b": 14.542, "c": 6.306}, "vCPU_hours": 0.18, "longest_run": "r²SCAN+D4 single point (28 atoms, 24 k-points, spin-polarised): 18 s on 4 vCPUs (AMD EPYC)"}, {"method": "r²SCAN+rVV10", "program": "dft", "values": {"volume": 12.35, "a": 3.78, "b": 14.521, "c": 6.299}, "vCPU_hours": 0.22, "longest_run": "r²SCAN+rVV10 single point (28 atoms, 24 k-points, spin-polarised): 43 s on 4 vCPUs (Intel Xeon Platinum 8175M)"}], "hybrid functionals": [{"method": "B3LYP", "program": "dft", "values": {"volume": 12.7, "a": 3.794, "b": 14.686, "c": 6.384}, "vCPU_hours": 0.73, "longest_run": "B3LYP relaxation (28 atoms, 12 k-points, 7 steps): 72 s on 16 vCPUs (AMD EPYC)"}, {"method": "HSE06", "program": "dft", "values": {"volume": 12.37, "a": 3.773, "b": 14.548, "c": 6.31}, "vCPU_hours": 0.66, "longest_run": "HSE06 relaxation (28 atoms, 12 k-points, 6 steps): 60 s on 16 vCPUs (Intel Xeon)"}, {"method": "HSE06+D3", "program": "dft", "values": {"volume": 12.07, "a": 3.753, "b": 14.414, "c": 6.249}, "vCPU_hours": 0.76, "longest_run": "HSE06+D3 relaxation (28 atoms, 12 k-points, 6 steps): 78 s on 16 vCPUs (AMD EPYC)"}, {"method": "HSEsol", "program": "dft", "values": {"volume": 12.08, "a": 3.749, "b": 14.431, "c": 6.25}, "vCPU_hours": 2.2, "longest_run": "HSEsol relaxation (28 atoms, 12 k-points, 9 steps): 6.2 min on 16 vCPUs (AMD EPYC)"}, {"method": "PBE0", "program": "dft", "values": {"volume": 12.36, "a": 3.772, "b": 14.545, "c": 6.309}, "vCPU_hours": 0.97, "longest_run": "PBE0 single point with band energies (28 atoms, 18 k-points, bands at 4 k-points): 81 s on 16 vCPUs (Intel Xeon)"}, {"method": "r²SCAN0", "program": "dft", "values": {"volume": 12.22, "a": 3.763, "b": 14.491, "c": 6.275}, "vCPU_hours": 0.67, "longest_run": "r²SCAN0 relaxation (28 atoms, 12 k-points, 7 steps): 70 s on 16 vCPUs (AMD EPYC)"}, {"method": "r²SCANh", "program": "dft", "values": {"volume": 12.36, "a": 3.776, "b": 14.535, "c": 6.303}, "vCPU_hours": 0.56, "longest_run": "r²SCANh relaxation (28 atoms, 12 k-points, 6 steps): 41 s on 16 vCPUs (AMD EPYC)"}]}}